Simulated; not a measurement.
{"formula": "Sc4Ni2Cu", "space_group": "R-3m", "property": "plasma frequency and Fermi velocity", "method": {"name": "r²SCAN", "program": "The DFT code and BoltzTraP2 26.3.1", "known_error": "In our tests on 28 metals, its plasma frequencies missed the measured ones by 13% in the median and were mostly too high, most of all in the magnets Fe and FeSn, at 1.7 and 2.6 times the measured."}, "notes": ["BoltzTraP2 interpolated the bands from 169 irreducible k-points. The sums over the Fermi surface are at 300 K, without spin–orbit coupling. The plasma frequency is Drude's, unscreened. All electrons are taken to have one mean free path λ, which isn't calculated. Correlations that make electrons heavier are left out."], "structure": {"cell": {"a": 4.478, "c": 21.468}, "sites": [["Sc", "6c", 0, 0, 0.1284], ["Sc", "6c", 0, 0, 0.3794], ["Ni", "6c", 0, 0, 0.2539], ["Cu", "3a", 0, 0, 0]], "relaxed_in": "r²SCAN", "starting_structure": "a calculated one from the Alexandria database"}, "values": {"plasma_frequency_eV": 3.59, "rms_fermi_velocity_1e5_m_per_s": 3.52, "resistivity_times_mean_free_path_1e-16_ohm_m2": 14.1, "lowest_plasma_frequency_eV": 3.54, "highest_plasma_frequency_eV": 3.68, "resistivity_times_mean_free_path_along_best_axis_1e-16_ohm_m2": 13.1, "resistivity_times_mean_free_path_along_worst_axis_1e-16_ohm_m2": 14.7}, "ground_state": {"method": "r²SCAN", "program": "dft", "energy_above_hull_meV_per_atom": 61, "magnetic_order": "none"}, "notes_on_the_results": {"notes": ["The plasma frequency is 3.54 eV in the ab plane and 3.68 along c, with a root mean square of 3.59. On their own k-mesh, these sums have 0.71 states per eV and atom at the Fermi level.", "The resistivity times λ is 14.7 × 10⁻¹⁶ Ω m² in the ab plane and 13.1 along c, with a harmonic mean of 14.1."]}, "run_times": {"this_property": ["r²SCAN single point with band energies, 2 runs (7 atoms, 392 k-points): 14 s (bands at 88 k-points) and 22 s (bands at 169 k-points) on 4 vCPUs (AMD EPYC).", "r²SCAN single point with band energies (7 atoms, 392 k-points, bands at 320 k-points): 12 s on 16 vCPUs (AMD EPYC).", "BoltzTraP2, band interpolation and Boltzmann transport, 2 runs (7 atoms, 5 bands): 2 s (88 irreducible k-points) and 3 s (169 irreducible k-points) on 4 vCPUs (AMD EPYC).", "Together these used 5.9 vCPU-minutes."]}}